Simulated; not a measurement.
{"formula": "ZnNiF4", "space_group": "P-1", "property": "band gap", "method": {"name": "HSE06, without phonons or spin–orbit coupling", "program": "dft", "known_error": "In our tests on 44 magnetic insulators of 3d metals, HSE06 missed the measured gap, mostly an edge of absorption, by 0.7 eV on average, and was usually too wide."}, "notes": ["Whether the gap is direct is judged in the zone of the magnetic cell, which is twice as large as the crystal's primitive cell and folds its bands.", "Excitations within a partly filled d shell can absorb light far below this gap.", "The remaining notes are on the crystal's structure and ground state.", "r²SCAN+U can choose the wrong magnetic order, or give one to a crystal that really has none."], "values": {"band_gap_eV": 5.45, "gap_type": "direct", "least_direct_gap_eV": 5.45, "sizes_of_the_largest_moments_within_atomic_spheres_μB": {"Ni": 1.74}}, "structure": {"cell": {"a": 4.914, "b": 5.459, "c": 5.611, "alpha": 71.86, "beta": 71.67, "gamma": 90.05}, "sites": [["Zn", "2i", 0.2469, 0.682, 0.5204], ["Ni", "1a", 0, 0, 0], ["Ni", "1e", 0.5, 0.5, 0], ["F", "2i", 0.1754, 0.4412, 0.3162], ["F", "2i", 0.1882, 0.9725, 0.2565], ["F", "2i", 0.2881, 0.786, 0.8165], ["F", "2i", 0.331, 0.3274, 0.7678]], "relaxed_in": "r²SCAN+U (U = 2.4 eV on Ni)", "starting_structure": "a calculated one from the Alexandria database"}, "ground_state": {"method": "r²SCAN+U", "program": "dft", "energy_above_hull_meV_per_atom": 93, "band_gap_eV": 4.25, "magnetic_order": "antiferromagnetic"}, "run_times": {"this_property": ["HSE06 single point with band energies (24 atoms, 24 k-points, bands at 6 k-points, spin-polarised): 52 s on 16 vCPUs (AMD EPYC)."]}}